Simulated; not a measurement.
{"formula": "MgSiTeO6", "space_group": "P-31c", "property": "orbital make-up of the electronic states", "method": {"name": "r²SCAN, with Löwdin's projections of the states", "program": "our DFT code", "known_error": "In our tests on 61 crystals, our DFT code and VASP agreed within 0.05 eV on a centre and 1 point on a share nine times in ten, but another choice of orbitals often changes a share by 10 to 60% of itself, and typically moves a centre by 0.1 eV, or by 0.3 for an early metal's d and 0.7 for a metal's p."}, "notes": ["Our DFT code projects the states on free atoms' orbitals, made orthogonal by Löwdin's method, and our own script averages over energy, so counts and shares are approximate.", "A shell's centre is the mean energy of the middle 80% of its filled states, over all its element's atoms, and its marks are the means around their 10% and 90% points. Its count includes its share of the bonds, so a formally empty shell has one too.", "What a shell has below the lowest energy that is counted, as in the 2s bands of N, O and F, is left out, so its count can be short.", "Energies are from the valence-band top, and states are counted down to −12 eV, or −17 for Te 5s. A shell may have gaps between its marks, so its centre is a mean and needn't be a level. Weight in a distant band can pull a mark far out, and the centre too.", "The shares of the highest filled and the lowest empty state are means over any states that are degenerate with them. Those within 0.3 eV can differ, since a flatter band nearby can outweigh that state.", "The rest of the states lies in shells that aren't named, such as most elements' outer s, or in no orbital, as between the atoms. At the lowest empty state it is so large that the named shells are a poor description. Most metals' empty p shells aren't projected on, so their neighbours' counts and shares take in part of that weight.", "These states are calculated without spin–orbit coupling, which would split Te 5p.", "The remaining notes are on the crystal's structure and ground state.", "The gap in r²SCAN is typically 20 to 30% too narrow, by our tests."], "structure": {"cell": {"a": 4.851, "c": 9.052}, "sites": [["Mg", "2b", 0, 0, 0], ["Si", "2c", "1/3", "2/3", 0.25], ["Te", "2d", "2/3", "1/3", 0.25], ["O", "12i", 0.0199, 0.3707, 0.1381]], "relaxed_in": "r²SCAN", "starting_structure": "a calculated one from the Alexandria database"}, "values": {"filled_shells": {"Si 3p": {"electrons_per_atom": 0.8, "centre_eV": -4.74, "lower_mark_eV": -6.2, "upper_mark_eV": -2.9}, "Te 5s": {"electrons_per_atom": 0.7, "centre_eV": -9.54, "lower_mark_eV": -10.1, "upper_mark_eV": -7.6}, "Te 5p": {"electrons_per_atom": 1.3, "centre_eV": -5.37, "lower_mark_eV": -6.3, "upper_mark_eV": -3.0}, "O 2p": {"electrons_per_atom": 5.1, "centre_eV": -2.63, "lower_mark_eV": -6.2, "upper_mark_eV": -0.4}}, "shares_within_0.3_eV_of_the_valence_band_top_percent": {"O 2p": 98, "the rest": 2}, "shares_within_0.3_eV_of_the_conduction_band_bottom_percent": {"O 2p": 35, "Te 5s": 30, "the rest": 34}, "shares_of_the_highest_filled_state_percent": {"O 2p": 98, "the rest": 1}, "shares_of_the_lowest_empty_state_percent": {"O 2p": 31, "Te 5s": 29, "the rest": 40}}, "ground_state": {"method": "r²SCAN", "program": "our DFT code", "energy_above_hull_meV_per_atom": 49, "magnetic_order": "none"}, "run_times": {"this_property": ["Our DFT code, r²SCAN single point with density of states (18 atoms, 108 k-points, 1,014-point k-mesh for the density of states): 13 s on 16 vCPUs (AMD EPYC)."]}}